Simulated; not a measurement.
{"what": "Modifying a surface, as before an etch: added F, on bare Pd(100)", "coverage": "16 F atoms in the cell, which is 13.2 per nm², or 1 for each (1×1) cell of the unreconstructed face", "series": "The coverage changes, through 1, 4, 8, 12, 16, 24 and 32 in the cell.", "method": "Plane-wave PAW DFT in our DFT code, with a smooth cutoff centred on 570 eV, a Γ-centred 3×3 mesh, a dipole correction, and Gaussian smearing of 0.2 eV, extrapolated to zero. Slabs and gases were relaxed in r²SCAN+rVV10. RPBE and rev-vdW-DF2 are single points on the r²SCAN+rVV10 structures and lattice, and of those only rev-vdW-DF2 has dispersion. The cell keeps the untreated lattice, so a modified layer can be strained. Energies have no zero-point, thermal or spin–orbit terms, and none is a barrier. Each slab's energy had a search for lower electronic states, spin-polarised ones included. Each gas is the lowest of a few shapes, in each functional's own lowest spin, which needn't be the measured ground state.", "starting_surface": "Pd₈₀, over 121.1 Å². The slab was cut from the bulk crystal, with 5 atomic layers. The lowest 2 are held at the bulk's places.", "search": "Basin hopping with short anneals, on the learned potentials PET-MAD-XS and PET-MAD-S (1.6), which have no spin, tried 31,230 structures, with the added atoms on the surface, in its bonds and beneath it. From the lowest, 200 more were tried on another learned potential. The lowest structures with other added elements were also tried here, first on a learned potential. The surface's own atoms could move, but none was added or lost. A structure didn't count if a molecule had come off, if two like added atoms had bonded, if one lay among the held atoms, or if it stood over 6 Å above the starting top. DFT calculated 20 of them and relaxed 9, with PET-MAD-S choosing the optimiser's steps. The lowest in this cell needn't be the real surface's form, nor one that it can reach.", "known_errors": "This kind's check against measurements passed for structures, and missed for energies and levels. In r²SCAN+rVV10, 25 bond lengths of adatoms on metals, Si and Ge were off by a mean 1.3% (0.03 Å), and the commonest site was right in all 30 layers, though for I on Ni(100) the lowest structure was a rebuilt one, and not the measured overlayer. It overbound H, O, Cl and I on metals by a mean 12% of the bond to the free atom (0.41 eV in 14 cases, against a mark of 8%), and by 28% in the four with a halogen. On those 14, rev-vdW-DF2 erred by 12% and RPBE by 5%. They take the lowest calculated coverage, which can be below the measured one. In r²SCAN+rVV10, eight changes of a work function, ionisation energy or electron affinity were off by a mean 38% (0.51 eV, against a mark of 25%), and 11 of 12 measured signs were right. The largest error was 87% (2.6 eV), for O on diamond, where the search found a rebuilt layer that the real surface needn't have. Against nine measured enthalpies of reactions among main-group gases, the bare electronic energies were off by a mean 2% (0.16 eV) in r²SCAN+rVV10, 8% in RPBE, 5% in rev-vdW-DF2 and 2% in HSE06. Against four of tungsten's fluorides, which also lack spin–orbit coupling, r²SCAN+rVV10 overbound by a mean 7% (0.9 eV). Removal energies haven't been checked against measurements, and aren't etch rates. They can jump by several eV between coverages, with how well the hole heals. Of about 1,600 whose remaining atoms another calculation also reached, a fifth were over 10% lower with the rest in its lowest known form. RPBE's removal energies can be far below the others'. In one test each on Si, TiN and HfO₂, relaxing the slabs in RPBE at its own volume raised them by 1, 5 and 19% (up to 0.65 eV), which closed under a fifth of that difference. A second search, twice as hard and from another seed, ended over 0.05 eV a cell above or below the first in 3 of 78 plain overlayers, and in 33 of 76 rebuilt layers. Those 33 differed by a median 3% of the mean reaction energy (0.04 eV), and four by over 10%. On the same structures and one k-point, VASP differed from our DFT code by a mean 0.7% in both 173 reaction energies (0.01 eV) and 100 removal energies (0.03 eV). Lower structures can still have been missed. A rebuilt layer's shift of levels depends on the structure that its search ended in, which all the methods share. In 76 such layers a second search moved it by a mean 22% (0.24 eV) in r²SCAN+rVV10, and by up to 2 eV, with a change of sign. It moved 78 plain overlayers' shifts by a mean 4%, and seven of those by 0.05 to 0.5 eV.", "doubts": ["Some of these results are doubtful; see the notes after them."], "lowest_structure_in_r²SCAN+rVV10": "Back bonds broken in the cell: 16. Added atoms that lie beneath a neighbour: 0. Atoms other than H, N, O, S and halogens that lie over 1.2 Å from the starting places that they best match: 4 Pd (up to 1.5 Å; 4 lifted by over 1.5 Å, and at most 1.5).", "reaction_energies_eV (negative is downhill)": [{"reaction": "1/2 F₂(g) → F(surface)", "mean_from_the_starting_surface": {"r²SCAN+rVV10": -2.4, "RPBE": -1.71, "rev-vdW-DF2": -2.05}, "methods_on_its_sign": "they agree", "mean_from_12_to_16_in_the_cell": {"r²SCAN+rVV10": -2.21, "RPBE": -1.37, "rev-vdW-DF2": -1.8}}, {"reaction": "F(g) → F(surface)", "mean_from_the_starting_surface": {"r²SCAN+rVV10": -3.26, "RPBE": -2.69, "rev-vdW-DF2": -3.22}, "methods_on_its_sign": "they agree"}, {"reaction": "HF(g) → F(surface) + 1/2 H₂(g)", "mean_from_the_starting_surface": {"r²SCAN+rVV10": 0.42, "RPBE": 0.99, "rev-vdW-DF2": 0.67}, "methods_on_its_sign": "they agree"}], "taking_off_an_atom": {"about": "The energy to take one atom of the surface into the gas, alone or with ligands from within 5 Å. PET-MAD-S ranked up to 12 unlike atoms that have enough within that reach, mostly with only their own and the nearest others, and DFT relaxed what the easiest of those left behind. That had no further search, so each value is an upper bound on its reaction's energy in this cell. A lone atom was taken from a modified site. Bonds and moves are net changes, since a like atom can drop into the hole. Only these products were tried.", "from_this_surface": [{"leaves_as": "Pd(g)", "its_unpaired_electrons_in_r²SCAN+rVV10": 0, "energy_eV": {"r²SCAN+rVV10": 4.84, "RPBE": 3.12, "rev-vdW-DF2": 4.21}, "methods_on_the_sign": "they agree", "bonds_cut": {"Pd–Pd": 6, "Pd–F": 2}, "net_bonds_gained_by_the_rest": {"Pd–F": 2}, "atoms_tried": 2, "largest_move_of_the_rest_Å": 0.32, "doubts": ["Some of these results are doubtful; see the notes after them."], "notes_on_the_results": {"doubts": ["It's magnetic in r²SCAN+rVV10 (33.7 μB over all atoms) but hardly or not at all in RPBE, so that may be r²SCAN's known excess of magnetism.", "In r²SCAN+rVV10 the program warned of: unconfirmed state.", "In RPBE the program warned of: unconfirmed state.", "In rev-vdW-DF2 the program warned of: unconfirmed state."]}}, {"leaves_as": "PdF₂(g)", "its_unpaired_electrons_in_r²SCAN+rVV10": 2, "energy_eV": {"r²SCAN+rVV10": 3.79, "RPBE": 1.57, "rev-vdW-DF2": 3.14}, "methods_on_the_sign": "they agree", "bonds_cut": {"Pd–F": 4}, "net_bonds_gained_by_the_rest": {"Pd–F": 4}, "its_ligands": "It had 2 of its 2 ligands already.", "atoms_tried": 3, "largest_move_of_the_rest_Å": 0.61, "doubts": ["Some of these results are doubtful; see the notes after them."], "notes_on_the_results": {"doubts": ["It's magnetic in r²SCAN+rVV10 (34.5 μB over all atoms) but hardly or not at all in RPBE, so that may be r²SCAN's known excess of magnetism.", "In r²SCAN+rVV10 the program warned of: unconfirmed state.", "In RPBE the program warned of: unconfirmed state.", "In rev-vdW-DF2 the program warned of: unconfirmed state."]}}], "from_the_starting_surface": [{"leaves_as": "Pd(g)", "its_unpaired_electrons_in_r²SCAN+rVV10": 0, "energy_eV": {"r²SCAN+rVV10": 5.07, "RPBE": 3.61, "rev-vdW-DF2": 4.66}, "methods_on_the_sign": "they agree", "bonds_cut": {"Pd–Pd": 8}, "atoms_tried": 1, "largest_move_of_the_rest_Å": 0.07, "doubts": ["Some of these results are doubtful; see the notes after them."], "notes_on_the_results": {"doubts": ["It's magnetic in r²SCAN+rVV10 (28.3 μB over all atoms) but hardly or not at all in RPBE, so that may be r²SCAN's known excess of magnetism.", "In r²SCAN+rVV10 the program warned of: unconfirmed state.", "In RPBE the program warned of: unconfirmed state.", "In rev-vdW-DF2 the program warned of: unconfirmed state."]}}]}, "the_modified_layer": {"about": "All in r²SCAN+rVV10, as means over each group. For the surface's own atoms, two numbers are the values before and after the modification. Bonds are judged by distance. A back bond joins two of the starting surface's atoms, other than H and terminal groups, and counts as broken once it's 25% longer or another atom has gone into it. ICOHP (more negative for a stronger covalent bond, and not a bond energy) and the bond order ICOBI come from our DFT code's own, still provisional projection, and compare only between bonds of the same elements. Bader's charges are left out where their basins are in doubt. Löwdin's depend on the projection, and show only trends.", "added_atoms": [{"atoms": "16 F, bonded to 2 Pd", "height_over_those_Å": 0.82, "Bader_charge_e": -0.61, "Löwdin_charge_e": -0.52, "F–Pd": {"length_Å": 2.08, "range_Å": [1.97, 2.19], "ICOHP_eV": -1.96, "ICOBI": 0.26}}], "lowest_and_highest_added_atom_over_the_starting_top_Å": [1.54, 1.55], "mean_distance_to_the_nearest_like_added_atom_Å": {"F": 2.78}, "the_surface's_atoms": [{"atoms": "8 Pd, bonded to 2 F of the added atoms", "rise_Å": -0.08, "Bader_charge_e": [-0.03, 0.43], "change_of_Löwdin_charge_e": 0.42, "size_of_the_Hirshfeld_moment_μB": [0.28, 0.67], "back_bonds_an_atom": {"before": 8.0, "kept": 8.0}, "kept_back_bonds": {"to": "Pd", "length_Å": [2.745, 2.823], "ICOHP_eV": [-0.94, -0.78], "ICOBI": [0.176, 0.157]}}, {"atoms": "4 lifted Pd, bonded to 4 F of the added atoms", "rise_Å": 1.54, "Bader_charge_e": [-0.03, 1.13], "change_of_Löwdin_charge_e": 0.94, "size_of_the_Hirshfeld_moment_μB": [0.28, 0.03], "back_bonds_an_atom": {"before": 8.0, "kept": 4.0, "broken": 4.0}, "kept_back_bonds": {"to": "Pd", "length_Å": [2.751, 3.191], "ICOHP_eV": [-1.06, -0.13], "ICOBI": [0.193, 0.025]}}], "broken_back_bonds_in_the_cell": 16, "the_cell's_net_and_summed_absolute_moments_μB": {"before": [28.15, 28.3], "after": [34.34, 34.2]}}, "levels_eV": {"work_function_before_and_after": {"r²SCAN+rVV10": [5.14, 6.95], "RPBE": [4.9, 6.49], "rev-vdW-DF2": [5.39, 6.89]}, "its_change": {"r²SCAN+rVV10": 1.82, "RPBE": 1.59, "rev-vdW-DF2": 1.51}}, "other_structures": {"others_that_r²SCAN+rVV10_relaxed_to_within_0.01_to_0.2_eV_a_cell": 3, "some_with_other_sites_or_bonds (which needn't be the next lowest)": [{"r²SCAN+rVV10_energy_above_this_one_eV_a_cell": 2.47, "added_atoms": "16 F bonded to 2 Pd. Broken bonds of the surface's own: 0."}]}, "structure": {"about": "Relaxed in r²SCAN+rVV10, in Cartesian Å, and without its 32 deepest atoms.", "cell": [[11.004, 0.0, 0.0], [0.0, 11.004, 0.0], [0.0, 0.0, 27.0]], "added": ["F 2.44 10.64 11.31", "F 2.44 5.13 11.31", "F 7.94 10.64 11.31", "F 7.94 5.14 11.31", "F 5.14 5.81 11.30", "F 5.14 0.31 11.30", "F 10.64 5.81 11.30", "F 10.64 0.31 11.30", "F 8.61 7.94 11.30", "F 3.11 7.94 11.30", "F 3.11 2.43 11.30", "F 8.61 2.43 11.30", "F 0.31 8.61 11.30", "F 0.31 3.11 11.30", "F 5.81 3.11 11.30", "F 5.81 8.61 11.30"], "others": ["Pd 9.63 4.12 11.29", "Pd 9.63 9.62 11.29", "Pd 4.12 9.62 11.29", "Pd 4.12 4.12 11.29", "Pd 6.88 6.88 9.73", "Pd 1.38 1.38 9.73", "Pd 6.88 1.38 9.73", "Pd 1.38 6.88 9.73", "Pd 1.38 9.63 9.68", "Pd 6.88 9.63 9.68", "Pd 1.38 4.13 9.68", "Pd 6.88 4.13 9.68", "Pd 9.63 6.87 9.68", "Pd 9.63 1.37 9.68", "Pd 4.13 6.87 9.68", "Pd 4.13 1.37 9.68", "Pd 8.23 5.46 7.84", "Pd 8.23 10.96 7.84", "Pd 8.30 2.73 7.84", "Pd 2.73 5.46 7.84", "Pd 2.80 2.73 7.84", "Pd 2.73 10.96 7.84", "Pd 8.30 8.23 7.84", "Pd 2.80 8.23 7.84", "Pd 10.96 0.02 7.84", "Pd 5.52 8.30 7.84", "Pd 5.46 0.02 7.84", "Pd 10.96 5.52 7.84", "Pd 5.46 5.52 7.84", "Pd 5.52 2.80 7.84", "Pd 0.02 8.30 7.84", "Pd 0.02 2.80 7.84", "Pd 9.63 9.63 5.91", "Pd 4.13 9.63 5.91", "Pd 9.63 4.13 5.91", "Pd 4.13 4.13 5.91", "Pd 6.88 9.63 5.89", "Pd 9.63 1.37 5.89", "Pd 4.13 6.88 5.89", "Pd 6.88 4.13 5.89", "Pd 4.13 1.37 5.89", "Pd 9.63 6.88 5.89", "Pd 1.38 9.63 5.89", "Pd 1.38 4.13 5.89", "Pd 6.88 6.88 5.87", "Pd 6.88 1.38 5.87", "Pd 1.38 1.38 5.87", "Pd 1.38 6.88 5.87"]}, "notes_on_the_results": {"doubts": ["It's magnetic in r²SCAN+rVV10 (34.2 μB over all atoms) but hardly or not at all in RPBE, so that may be r²SCAN's known excess of magnetism.", "In r²SCAN+rVV10 the program warned of: unconfirmed state.", "In RPBE the program warned of: unconfirmed state.", "In rev-vdW-DF2 the program warned of: unconfirmed state.", "Of the starting surface: It's magnetic in r²SCAN+rVV10 (28.3 μB over all atoms) but hardly or not at all in RPBE, so that may be r²SCAN's known excess of magnetism.", "Of the starting surface: In r²SCAN+rVV10 the program warned of: unconfirmed state.", "Of the starting surface: In RPBE the program warned of: unconfirmed state.", "Of the starting surface: In rev-vdW-DF2 the program warned of: unconfirmed state."]}, "run_times": ["r²SCAN+rVV10 relaxation of the starting surface in our DFT code, with other functionals' single points (80 atoms): 10,379 s on 16 vCPUs (Intel Xeon).", "r²SCAN+rVV10 relaxations of a gas in our DFT code, with other functionals' single points, 6 runs (1 to 3 atoms): 29 to 1,939 s each on 8 vCPUs (AMD EPYC, Intel Xeon).", "relaxations with the treatment undone, on the learned potential PET-MAD-S (1.6): 32 s on 32 vCPUs (Intel Xeon Platinum 8488C).", "r²SCAN+rVV10 relaxations of the surfaces that products leave behind, in our DFT code, with other functionals' single points, 2 runs (79 to 95 atoms): 2,116 to 9,922 s each on 32 vCPUs (AMD EPYC, Intel Xeon 6975P-C).", "basin hopping on the learned potentials PET-MAD-XS and PET-MAD-S (1.6), 2 runs (96 atoms): 1,860 to 2,334 s each on 16 vCPUs (AMD EPYC, Intel Xeon).", "random changes to structures, with no calculation: 10 s on 4 vCPUs (AMD EPYC).", "relaxations with a learned potential, and not DFT, 4 runs (96 atoms): 1 to 21 s each on one shared H100.", "r²SCAN+rVV10 relaxations of a coverage's candidates in our DFT code, with other functionals' single points (96 atoms): 18,454 s on 32 vCPUs (Intel Xeon)."]}